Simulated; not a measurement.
{"formula": "YNi4Ag", "space_group": "F-43m", "property": "magnetic ordering temperature, exchange couplings and magnons", "method": {"name": "r²SCAN linear response, with a classical Monte Carlo", "program": "The DFT code and UppASD 6.0.2"}, "notes": ["The spins are turned slightly, with all the electrons free to relax, and the energy is mapped on E = −Σ J e·e over pairs of unit vectors, so a positive J favours parallel spins.", "The Curie–Weiss temperature is much rougher than an ordering temperature, and can have the wrong sign where couplings compete.", "A coupling's neighbours are the number of such pairs that an atom of its first site has, on average."], "caution": "Some of these results are doubtful; see the notes after them.", "structure": {"cell": {"a": 6.927}, "sites": [["Y", "4a", 0, 0, 0], ["Ni", "16e", 0.6242, 0.6242, 0.6242], ["Ag", "4c", 0.25, 0.25, 0.25]], "relaxed_in": "r²SCAN", "starting_structure": "a calculated one from the Open Quantum Materials Database"}, "values": {"curie_temperature_K": 191, "mean_field_temperature_K": 251, "curie_weiss_temperature_K": 251, "model_keeps_the_order": true, "magnon_bandwidth_meV": 546, "spin_wave_stiffness_meV_Å2": 484, "exchange_stiffness_pJ_per_m": 3.3, "mean_spins_with_what_they_induce_μB": {"Ni": 0.35}, "chief_couplings": [{"pair": "Ni–Ni", "distance_Å": 2.43, "neighbours": 3, "J_meV": 9.0}, {"pair": "Ni–Ni", "distance_Å": 2.46, "neighbours": 3, "J_meV": 7.6}, {"pair": "Ni–Ni", "distance_Å": 4.24, "neighbours": 12, "J_meV": 1.4}, {"pair": "Ni–Ni", "distance_Å": 4.9, "neighbours": 6, "J_meV": -1.3}, {"pair": "Ni–Ni", "distance_Å": 4.9, "neighbours": 6, "J_meV": 0.2}, {"pair": "Ni–Ni", "distance_Å": 6.47, "neighbours": 12, "J_meV": 0.42}, {"pair": "Ni–Ni", "distance_Å": 7.35, "neighbours": 6, "J_meV": -0.5}, {"pair": "Ni–Ni", "distance_Å": 7.35, "neighbours": 6, "J_meV": 0.4}, {"pair": "Ni–Ni", "distance_Å": 7.35, "neighbours": 6, "J_meV": 0.0}]}, "ground_state": {"method": "r²SCAN", "program": "dft", "energy_above_hull_meV_per_atom": 27, "magnetic_order": "ferromagnetic"}, "notes_on_the_results": {"notes": ["In this calculation it is a metal. The moment on Y (0.10 μB) counts as induced, and not as a spin. Induced moments are by Hirshfeld's partitioning.", "All of one atom's couplings add up to: Ni +64.9 meV. The model fades them out between 12 and 24 Å, and each sum is of the faded ones, though the chief couplings are given whole.", "In the model this order is stable against every small turn, so no spiral, canting or other order lies lower.", "Moments this small change their size as they turn, which the model leaves out, so the temperatures may be wrong by a factor of two or more.", "The magnons are from linear spin-wave theory without anisotropy. The higher magnons would be broadened by the electrons' spin flips. The model holds these small moments at a fixed size, so its magnons may be far off.", "The response is on a k-mesh of 1,000 points, with a smearing of 0.1 eV.", "A metal's distant couplings converge slowly. In our test on 142 metals of up to 16 atoms, by the force theorem, a k-mesh 1.5 times as fine, with the couplings faded out by 36 Å, changed the mean-field temperature by a median 1%. It changed those stiffnesses and magnon speeds that we would give as values by a median 3%, and one in ten by over 14%, and it reversed the order's stability against small turns in 9 of the metals.", "The remaining notes are on the crystal's structure and ground state.", "DFT often gives a metal weak moments that the real one lacks, so this one's may not be real."]}, "run_times": {"this_property": ["r²SCAN single point (6 atoms, 6×6×6 k-mesh, spin-polarised, light settings): 7 s on 4 vCPUs (AMD EPYC).", "r²SCAN single point with exchange couplings (6 atoms, 10×10×10 k-mesh, spin-polarised): 9.1 min on 4 vCPUs (Intel Xeon).", "UppASD, classical Heisenberg Monte Carlo temperature scan with the model's ground state and spin waves (4 spins and 5,480 couplings per cell, supercells of some thousands of spins): 8.1 min on 4 vCPUs (AMD EPYC).", "Together these used 69 vCPU-minutes."]}}